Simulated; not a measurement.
{"formula": "CaAgSbTe3", "space_group": "P2_1/m", "property": "point defect", "of": {"defect": "Sr on Ag's site"}, "method": {"name": "r²SCAN+rVV10 supercell at one k-point, searched from several starting structures in PBEsol, corrected for its size, and set against HSE06's band edges", "program": "VASP 6.6.1, with our DFT code for the band edges and the permittivity, and pydefect 0.10.1 for the correction"}, "notes": ["Charges from +1 to −1 were calculated, in a supercell of 48 atoms whose images lie 11.6 Å apart. There, at one mean-value k-point, away from Γ, VASP relaxed eleven defect structures with PBEsol, and then, with r²SCAN+rVV10, the best at each charge that the defect held. A relaxation stops, often at its first step in the second functional, once it is predicted to gain under 4 meV more in the first or 8 meV in the second, and that gain is counted. One that runs out of steps may have up to 50 meV left. The size correction (after Kumagai and Oba) uses a static permittivity of 28 to 100 by axis.", "This Sr has its usual valence at a charge of +1, so at −1 the last electrons may be trapped on the host's atoms beside it. Only the nearest neighbours are listed, so longer bonds may be left out.", "The remaining notes are on the crystal's structure and ground state.", "r²SCAN+rVV10 puts Cu's and Ag's filled d levels too high, so such a compound's gap is typically 0.6 to 1.1 eV too narrow, and can close.", "With spin–orbit coupling a gap in r²SCAN+rVV10 is usually too narrow, so it needn't be nearer the real one than the gap without."], "caution": "Some of these results are doubtful; see the notes after them.", "structure": {"cell": {"a": 8.771, "b": 4.334, "c": 9.632, "beta": 102}, "sites": [["Ag", "2e", 0.0758, 0.25, 0.0797], ["Ca", "2e", 0.1802, 0.25, 0.7575], ["Sb", "2e", 0.6698, 0.25, 0.6532], ["Te", "2e", 0.0972, 0.25, 0.3831], ["Te", "2e", 0.5792, 0.25, 0.3379], ["Te", "2e", 0.7372, 0.25, 0.9901]], "relaxed_in": "r²SCAN+rVV10", "starting_structure": "a calculated one from the Alexandria database"}, "values": {"host_band_gap_eV": 1.22, "stable_charges": [1, -1], "transition_levels": [{"charges": "+1/-1", "above_valence_band_eV": 0.97, "below_conduction_band_eV": 0.24}], "formation_energy_with_fermi_level_at_valence_band_top_eV": {"+1": 1.37, "-1": 3.32}, "formation_energy_with_fermi_level_in_mid_gap_eV": 1.98, "growth_for_these_energies": {"favours_the_defect": "most", "chemical_potentials_from_elements_at_0_K_eV": {"Sr": -3.88, "Ag": -0.02}, "in_equilibrium_with": ["the phases into which the crystal would decompose, in its place", "solid Ag₂Te from the Materials Project", "solid Sb₂Te₃ from the Materials Project", "solid Sb₈Te₉", "solid SrTe from the Materials Project"]}}, "ground_state": {"method": "r²SCAN+rVV10", "program": "our DFT code", "energy_above_hull_meV_per_atom": 73, "magnetic_order": "none"}, "notes_on_the_results": {"notes": ["Aligned by the mean electrostatic potential, HSE06's valence-band top lies 0.26 eV below r²SCAN+rVV10's, and its conduction-band bottom 0.06 eV above r²SCAN+rVV10's, whose gap is 0.90 eV with the supercell's settings. These values leave out spin–orbit coupling, which narrows the ground state's gap by 0.22 eV. Unless it is said below, a deep level stays put while those edges move, so its depth changes by that edge's shift.", "The level (+1/−1) takes more than one electron at once (negative U), and there the charge 0 lies 0.14 eV higher with its electron self-trapped (and its self-interaction taken out).", "At a charge of +1, it has 5 Te at 3.04 to 3.60 Å, 2 Sb at 3.33 Å and 2 Ag at 3.38 Å, where Ag had 2 Ag at 2.82 Å, 4 Te at 2.88 to 2.92 Å and 3 Ca at 3.41 to 3.70 Å (of which 3 Ca are now 3.82 to 4.17 Å away), and lies 1.0 Å off the site. At a charge of −1, it has 5 Te at 3.04 to 3.51 Å, 2 Sb at 3.36 to 3.40 Å and 2 Ag at 3.41 to 3.63 Å, where Ag had 2 Ag at 2.82 Å, 4 Te at 2.88 to 2.92 Å and 3 Ca at 3.41 to 3.70 Å (of which 3 Ca are now 3.98 to 4.19 Å away), and lies 1.2 Å off the site, and one Sb atom has moved 0.9 Å off its site.", "These energies put the crystal 73 meV per atom above its competing phases of other formulas, so it is taken as level with them, which narrows the chemical potentials' range or fixes them.", "These further numbers aren't settled. The distortion that traps the electron costs 0.32 eV, so that its light would peak at 0.80 eV.", "With the Fermi level at the valence-band top, the formation energy is 2.49 eV at a charge of 0. By these runs that charge is never stable.", "No growth is in equilibrium with so unstable a crystal. Its own atoms' chemical potentials are on average 0.07 eV higher than those that are used, and one element's may be many times that, which would shift the formation energies, but not the levels."], "on_the_method": {"known_error": "Twenty donors' levels were 0.15 eV from measured ones on average, but the seven deeper than 0.1 eV were 0.4 off and the worst 1.4; formation energies were 0.5 eV off for Schottky and Frenkel pairs, nearly all in halides, and a like calculation of neutral oxygen vacancies was 0.8 eV off."}}, "run_times": {"this_property": ["Our DFT code, r²SCAN single point, 2 runs (12 atoms): 12 s (30 k-points) and 23 s (120 k-points) on 4 vCPUs (AMD EPYC).", "Our DFT code, r²SCAN single point with band energies (12 atoms, 72 k-points, bands at 92 k-points): 21 s on 16 vCPUs (AMD EPYC).", "Our DFT code, r²SCAN single point with band energies, 3 runs (12 atoms): from 26 s (72 k-points, bands at 21 k-points) to 33 s (70 k-points, bands at 4 k-points) on 4 vCPUs, summing to 88 s.", "Our DFT code, HSE06 single point with band energies (12 atoms, 48 k-points, bands at 4 k-points): 3.1 min on 16 vCPUs (AMD EPYC).", "Our DFT code, HSE06 single point (12 atoms, 48 k-points): 1.9 min on 16 vCPUs (AMD EPYC).", "Our DFT code, r²SCAN DFPT Γ-point phonons, permittivity and Born charges with their ground state (12 atoms, 72 k-points, 216-point k-mesh for the density and further k-points of its own for the field's response): 8.4 min on 16 vCPUs (Intel Xeon).", "pydefect, finite-size charge corrections, 15 runs: 2 to 4 s each on 4 vCPUs (Intel Xeon), summing to 34 s.", "Its runs, timed or not, include those on the perfect crystal, and any on an element, but not those behind its hull of competing phases."]}}